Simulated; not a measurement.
{"formula": "K2[B(OH)3](C2O4)", "space_group": "Pnma", "property": "Bader charges", "method": {"name": "r²SCAN+rVV10, with Bader's analysis of the density", "program": "our DFT code", "known_error": "In our tests on over 100 crystals, our DFT code's and VASP's mean charges of an element differed by 0.01 e in the median, and by about 0.3 e at most, in perchlorates, where our DFT code's match a calculation with all the electrons."}, "notes": ["Sites are numbered by element in the order of the structure's list, and are given only where an element's atoms differ by 0.05 e or more.", "A Bader charge is not an oxidation state: in a salt it's usually smaller, and in an alloy it also counts how the atoms share the space.", "Our own script averages the atoms' charges, and gives any maximum of the density on a bond between two like atoms of a non-metal or metalloid to those atoms.", "The remaining notes are on the crystal's structure and ground state.", "The gap in r²SCAN+rVV10 is typically 20 to 30% too narrow, by our tests."], "structure": {"cell": {"a": 13.176, "b": 6.8, "c": 7.829}, "sites": [["K", "8d", 0.1056, 0.0004, 0.1877], ["H", "4c", 0.2618, 0.25, 0.464], ["H", "4c", 0.2771, 0.25, 0.0287], ["H", "4c", 0.4622, 0.25, 0.0828], ["B", "4c", 0.3519, 0.25, 0.2611], ["C", "4c", 0.0898, 0.25, 0.6129], ["C", "4c", 0.1407, 0.25, 0.7946], ["O", "4c", 0.08, 0.25, 0.9177], ["O", "4c", 0.1438, 0.25, 0.4814], ["O", "4c", 0.2363, 0.25, 0.8017], ["O", "4c", 0.2692, 0.25, 0.1535], ["O", "4c", 0.3355, 0.25, 0.4334], ["O", "4c", 0.4505, 0.25, 0.2094], ["O", "4c", 0.494, 0.25, 0.8892]], "relaxed_in": "r²SCAN+rVV10", "starting_structure": "a measured one from the Crystallography Open Database"}, "values": {"mean_charges_e": {"K": 0.89, "H": 0.65, "B": 2.42, "C": 1.73, "O": -1.37}, "charges_of_unlike_sites_e": {"O1": -1.29, "O2": -1.29, "O3": -1.29, "O4": -1.47, "O5": -1.49, "O6": -1.5, "O7": -1.28}, "mean_basin_volumes_Å3": {"K": 18.8, "H": 1.6, "B": 1.6, "C": 5.2, "O": 17.3}}, "ground_state": {"method": "r²SCAN+rVV10", "program": "our DFT code", "energy_above_hull_meV_per_atom": 44, "magnetic_order": "none"}, "run_times": {"this_property": ["Our DFT code, r²SCAN+rVV10 single point with Bader charges (60 atoms, 72 k-points): 43 s on 16 vCPUs (AMD EPYC)."]}}